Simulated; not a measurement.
{"material": "amorphous Si₆₁B₂₈Al₁₁ oxide", "nominal_atomic_percent": {"Al": 3.92, "B": 9.98, "O": 64.35, "Si": 21.75}, "how_its_cells_were_made": "The learned potential PET-MAD-S 1.6 cooled 6 melts of about 101 atoms (starting temperature 4300 to 4500 K) at 120 K/ps, with its pressure corrected to DFT's, to 45% of their starting temperature, and then to 300 K in a few ps. VASP, in r²SCAN+rVV10 without spin, then relaxed each glass's atoms and volume at 0 K. Springs kept the hot anions from pairing. So fast a quench leaves more disorder than a real glass has, and the composition may really crystallise or unmix.", "cell": "Number 4 of 6. One cell's values scatter about the glass's.", "atoms_in_the_cell": {"Al": 4, "B": 10, "O": 65, "Si": 22}, "structure": {"method": "A learned potential's quench, last relaxed in r²SCAN+rVV10 by our DFT code.", "cubic_cell_side_angstrom": 10.942, "positions_angstrom": {"Al": [[9.73, 3.98, 4.64], [2.4, 1.84, 5.56], [10.32, 0.87, 5.05], [2.55, 8.02, 2.45]], "B": [[10.63, 9.4, 6.82], [10.83, 7.42, 3.42], [2.43, 4.22, 7.25], [9.76, 5.0, 8.7], [6.72, 2.03, 6.88], [1.14, 5.95, 8.83], [9.46, 7.86, 5.49], [8.03, 10.04, 1.08], [2.67, 1.53, 1.15], [1.41, 7.53, 10.76]], "O": [[1.04, 0.95, 4.32], [3.31, 1.94, 8.86], [8.76, 0.13, 1.6], [2.19, 9.46, 3.38], [6.99, 10.07, 4.2], [5.63, 5.96, 9.47], [8.94, 6.34, 0.67], [8.92, 0.85, 4.06], [0.06, 7.88, 10.89], [6.08, 5.92, 4.21], [4.9, 0.52, 10.33], [10.78, 2.01, 1.48], [8.89, 9.86, 8.66], [4.97, 7.58, 7.7], [7.63, 0.84, 9.88], [3.78, 4.15, 7.65], [9.27, 3.73, 0.37], [0.35, 10.56, 2.02], [4.9, 3.49, 2.73], [8.61, 8.9, 0.6], [5.49, 2.03, 7.45], [6.3, 1.54, 3.55], [10.3, 10.45, 6.05], [4.11, 7.37, 2.89], [2.19, 0.53, 6.65], [0.8, 9.36, 7.61], [7.07, 1.08, 5.97], [0.37, 4.69, 4.38], [6.41, 5.58, 6.84], [10.74, 5.83, 9.13], [3.73, 6.65, 5.44], [10.53, 7.47, 4.72], [6.69, 10.25, 0.86], [7.7, 2.89, 7.34], [1.7, 5.25, 7.8], [5.31, 3.41, 9.7], [2.94, 10.25, 8.88], [7.51, 7.47, 8.36], [5.99, 3.57, 5.16], [9.95, 2.51, 5.79], [3.15, 9.07, 6.52], [9.67, 1.44, 8.22], [2.7, 4.78, 2.85], [6.88, 4.74, 0.43], [10.25, 0.3, 10.48], [3.89, 2.01, 4.72], [1.84, 6.81, 9.64], [10.03, 4.06, 7.76], [1.94, 3.32, 6.37], [8.37, 4.86, 5.25], [2.29, 7.9, 0.76], [4.29, 5.01, 0.67], [6.34, 9.61, 9.25], [2.65, 0.97, 2.39], [10.02, 7.86, 2.46], [7.05, 9.48, 6.78], [9.28, 3.5, 3.05], [5.45, 8.24, 5.16], [0.36, 4.61, 1.75], [8.17, 7.84, 5.02], [9.79, 8.28, 6.74], [2.4, 0.72, 0.08], [8.52, 5.07, 9.28], [2.97, 2.84, 0.99], [1.16, 6.84, 3.07]], "Si": [[3.71, 4.02, 1.81], [10.12, 3.47, 1.71], [9.7, 7.74, 0.86], [5.49, 4.78, 10.55], [7.51, 9.08, 8.28], [8.38, 5.01, 10.9], [2.24, 10.1, 7.42], [10.27, 0.51, 1.15], [1.15, 5.13, 3.07], [5.21, 2.63, 4.06], [7.0, 8.93, 5.29], [3.38, 0.59, 9.74], [4.81, 6.89, 4.21], [4.19, 7.9, 6.38], [7.38, 0.71, 4.41], [9.3, 2.71, 7.31], [1.57, 10.9, 3.05], [6.18, 6.56, 8.11], [9.11, 0.4, 9.33], [6.78, 4.97, 5.38], [6.36, 10.81, 10.32], [4.5, 2.92, 8.39]]}}, "density": {"method": "The volume that VASP's r²SCAN+rVV10 gave after the learned potential's quench.", "known_error": "It was 4% from the measured density (root mean square) in 45 oxide glasses and dense films.", "g_per_cm3": 2.38}, "thermal_conductivity": {"method": "Calculated by the harmonic theory of Allen and Feldman, in r²SCAN+rVV10 without spin, by our plane-wave PAW DFT code. That relaxed the cell's atoms again at its volume, to 0.003 eV/Å, and found its force constants by perturbation theory, at 500 eV and Γ. They were interpolated to 4×4×4 wavevectors, with the long-ranged forces of the Born charges. A mode's diffusivity sums its couplings to the others by the heat flux, and we gave that sum's delta function a Gaussian's standard deviation of 1.6 meV, which is four spacings of the lower half of the modes. The modes have Bose–Einstein statistics, and the structure is frozen at every temperature. Anharmonicity, the long free paths of sound waves, any electrons' heat and a film's interfaces are left out.", "known_error": "It usually reads low, and it failed its check on films. For about 55 bulk oxide glasses at room temperature, it gave a median 0.8 of the measured value, and 0.65 to 1.1 for eight in ten. About a quarter of those were measured as diffusivities, which we multiplied by our own heat capacities. For 19 oxide and nitride films the median was 0.8 too, but that range was 0.5 to 1.6, and it predicted the changes between one laboratory's films no better than assuming none. In–Zn and In–Ga–Zn oxides read 0.45 to 0.75, and no oxide of Hf or Zr could be checked. Other temperatures are nearly unchecked, and the cold values can be much lower still, as Si₃N₄'s was at 100 K.", "at_300_k_w_per_m_k": 0.886, "along_x_y_and_z_at_300_k_w_per_m_k": [0.914, 0.909, 0.834], "by_temperature_w_per_m_k": {"100 K": 0.428, "150 K": 0.602, "200 K": 0.725, "250 K": 0.816, "300 K": 0.886, "400 K": 0.983, "500 K": 1.05, "600 K": 1.09}}, "dielectric_response": {"method": "Perturbation theory in r²SCAN+rVV10 by our DFT code, on a shifted 2×2×2 mesh, with the ions' part from the harmonic modes at Γ. One soft mode can dominate that part in a cell.", "known_error": "These weren't themselves checked against measurements. In 356 oxide cells both constants were a median 2% above those of a method in VASP, whose static constant erred by about 25% against measured oxides. That one was 1.6 to 1.8 times too high for five of nine films with much La or Zr, and only 0.4 to 0.6 of the four highest measured constants, those of Nb₂O₅, SrTa₂O₆, LaLuO₃ and a bismuth borate.", "electronic_dielectric_constant": 2.31, "static_dielectric_constant": 4.26, "mean_born_charges_e": {"Al": 2.75, "B": 2.28, "O": -1.61, "Si": 3.22}}, "run_times": ["r²SCAN+rVV10 relaxation, perturbation theory with a field and Allen–Feldman sums in our DFT code (101 atoms): 232 s on 16 vCPUs (AMD EPYC)."]}